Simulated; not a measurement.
{"formula": "CuInO2", "space_group": "P6_3/mmc", "property": "point defect", "of": {"defect": "interstitial Cu"}, "method": {"name": "DD-RSH-CAM supercell at one k-point, with the atoms held where r²SCAN left them after a search in PBEsol, and corrected for its size", "program": "VASP 6.6.1, with our DFT code for the band gap and the permittivities, and pydefect 0.10.1 for the correction"}, "notes": ["Charges from +3 to −1 were calculated, in a supercell of 72 atoms whose images lie 9.9 Å apart. There, at one mean-value k-point, away from Γ, VASP relaxed ten defect structures with PBEsol, and then, with r²SCAN, the best at each charge that the defect held. A relaxation stops, often at its first step in the second functional, once it is predicted to gain under 4 meV more in the first or 8 meV in the second, and that gain is counted. One that runs out of steps may have up to 50 meV left. The size correction (after Kumagai and Oba) uses a static permittivity of 6.7 to 9.0 by axis.", "Only its likeliest places were calculated, so a lower one may have been missed.", "The remaining notes are on the crystal's structure and ground state.", "r²SCAN binds monovalent Cu in oxides too weakly against divalent Cu and the metal, by about 0.1 eV for each Cu atom in our test against measurement. So it makes Cu₂O unstable against CuO and Cu, though the real one is stable.", "r²SCAN puts Cu's and Ag's filled d levels too high, so such a compound's gap is typically 0.8 to 1.5 eV too narrow, and can close."], "caution": "Some of these results are doubtful; see the notes after them.", "structure": {"cell": {"a": 3.307, "c": 11.545}, "sites": [["Cu", "2c", "1/3", "2/3", 0.25], ["In", "2a", 0, 0, 0], ["O", "4f", "1/3", "2/3", 0.0916]], "relaxed_in": "r²SCAN", "starting_structure": "a calculated one from the Open Quantum Materials Database"}, "values": {"stable_charges": null, "transition_levels": null}, "ground_state": {"method": "r²SCAN", "program": "our DFT code", "energy_above_hull_meV_per_atom": 21, "magnetic_order": "none"}, "notes_on_the_results": {"notes": ["VASP then ran DD-RSH-CAM on four of the defect's structures and on the perfect cell, with the atoms held. Those are the states that were stable in r²SCAN or might become so, with any other spin that lay lowest in PBEsol but that neither of the two could hold, and the hybrid hasn't tested any other charge. The valence-band top is the perfect cell's highest level, moved by r²SCAN's step from its k-point to the true top, and the gap of 2.5 eV is DD-RSH-CAM's by our DFT code. DD-RSH-CAM's share of exact exchange falls from 100% at short range to 20% at long range, which is the inverse of the crystal's electronic permittivity, and is half way between at 0.4 Å. In our tests DD-RSH-CAM gives Cu₂O its measured gap, but makes those of CuCl, CuBr and CuI 0.5 to 0.8 eV too wide.", "Its levels in DD-RSH-CAM aren't settled, since at a charge of 0 a carrier has a wide orbital, which in so small a cell gains up to 0.4 eV too much by exchange with itself.", "Counting from the valence-band top, the study from r²SCAN's energies, in HSE06's gap of 1.7 eV, has (+1/0) shallow, about 0.1 eV from the conduction-band bottom by a hydrogen-like model.", "These further numbers aren't settled. By DD-RSH-CAM's own states, at +1, 0 and −1, (+1/0) lies 0.20 eV below the conduction-band bottom. The energy of so spread an electron depends on the cell. At its one k-point, the perfect crystal's lowest empty level lies 0.59 eV above the conduction-band bottom, and the electron gains up to 0.36 eV by exchange with itself."], "on_the_method": {"known_error": "This sort of defect wasn't checked systematically, but donors' levels deeper than 0.1 eV were 0.4 eV from measured ones on average, and anion vacancies' 0.2 eV."}}, "run_times": {"this_property": ["Our DFT code, r²SCAN DFPT permittivity and Born charges with their ground state (8 atoms, 300 k-points, further k-points of its own for the field's response): 20 s on 16 vCPUs (AMD EPYC).", "Our DFT code, RPA@r²SCAN dielectric matrix at one q-point with its ground state (8 atoms, 9 k-points, 982 empty bands, 150 eV screening cutoff): 11 s on 16 vCPUs (AMD EPYC).", "Our DFT code, DD-RSH-CAM single point (8 atoms, 192 k-points): 27 s on 16 vCPUs (AMD EPYC).", "Our DFT code, DD-RSH-CAM's screened stand-in single point with band energies (8 atoms, 192 k-points, bands at 2 k-points): 37 s on 16 vCPUs (AMD EPYC).", "Our DFT code, r²SCAN single point (8 atoms, 98 k-points): 5 s on 4 vCPUs (AMD EPYC).", "Our DFT code, HSE06 single point with band energies (8 atoms, 192 k-points, bands at 2 k-points): 37 s on 16 vCPUs (AMD EPYC).", "Our DFT code, r²SCAN single point with band energies (8 atoms, 243 k-points, bands at 4 k-points): 5 s on 4 vCPUs (AMD EPYC).", "Our DFT code, r²SCAN DFPT Γ-point phonons, permittivity and Born charges with their ground state (8 atoms, 300 k-points, further k-points of its own for the field's response): 36 s on 16 vCPUs (AMD EPYC).", "pydefect, finite-size charge corrections, 12 runs: 2 to 3 s each on 4 vCPUs, summing to 28 s.", "Its runs, timed or not, include those on the perfect crystal, and the semilocal search for the defect's structures."]}}